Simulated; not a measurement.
{"formula": "Sr4Al6O12S", "space_group": "I-43m", "property": "phonon spectrum", "method": {"name": "harmonic phonons by finite displacements in r²SCAN", "program": "The DFT code for the forces and phonopy 4.13 for the interpolation, with our own scripts for the force constants and sums", "known_error": "In our tests of r²SCAN on insulators without moments, the highest optical frequency at Γ, without any longitudinal shift, was typically 1.3% from the measured one (91 crystals) and the entropy at 298 K 1.2% (62), with nine in ten within about 6 and 4%, but one soft polar mode was 30% too low."}, "notes": ["The force constants are from frozen waves at 3 distinct wavevectors, on a superlattice that is at least 16 Å across.", "The LO–TO splitting is from Born charges and ε∞ found by perturbation theory with r²SCAN.", "The sums over the modes are given whether or not the crystal survives to each temperature, and leave out anharmonicity and thermal expansion.", "An instability between the calculated wavevectors could be missed, as could a weak one to a uniform strain.", "The Debye temperature is that of a Debye spectrum with the same mean frequency, and can lie far from the usual one, which rests on the sound waves.", "The dispersion's lines are in the reciprocal axes of the conventional cell, and run from Γ up to the wave that doubles the primitive cell. A point with * is interpolated, which is least sure for the lowest branches, and can make a real mode imaginary. At ζ = 0 the longitudinal modes have their shift for that direction.", "The remaining notes are on the crystal's structure and ground state.", "The gap in r²SCAN is typically 20 to 30% too narrow, by our tests."], "structure": {"cell": {"a": 9.273}, "sites": [["Sr", "8c", 0.1848, 0.1848, 0.1848], ["Al", "12d", 0.25, 0.5, 0], ["O", "24g", 0.1521, 0.1521, 0.4474], ["S", "2a", 0, 0, 0]], "relaxed_in": "r²SCAN", "starting_structure": "a calculated one from the Materials Project"}, "values": {"has_imaginary_modes": false, "highest_frequency_cm-1": 943, "optical_frequencies_at_gamma_cm-1": [41, 41, 41, 63, 63, 63, 109, 119, 119, 119, 120, 120, 175, 175, 175, 181, 181, 181, 194, 194, 194, 195, 223, 250, 250, 250, 284, 284, 289, 289, 289, 389, 389, 389, 395, 395, 395, 407, 407, 407, 436, 449, 449, 521, 521, 521, 521, 521, 634, 634, 634, 683, 683, 683, 825, 859, 859, 859, 885, 885, 885, 907, 907, 930, 930, 930], "frequencies_at_zone_boundary_cm-1": {"N": [38, 48, 52, 71, 74, 78, 90, 97, 97, 104, 108, 119, 123, 129, 138, 143, 149, 154, 177, 190, 195, 199, 200, 204, 228, 236, 236, 252, 271, 278, 284, 307, 310, 315, 329, 343, 356, 375, 379, 388, 412, 423, 425, 448, 455, 461, 478, 502, 554, 574, 594, 615, 617, 626, 659, 687, 704, 840, 845, 858, 884, 885, 886, 898, 913, 923, 926, 935, 942], "H": [65, 65, 65, 90, 90, 90, 105, 105, 105, 107, 107, 136, 136, 136, 136, 136, 136, 155, 188, 188, 188, 219, 219, 219, 221, 221, 258, 258, 258, 281, 281, 281, 343, 343, 343, 347, 347, 352, 355, 355, 355, 427, 427, 427, 443, 443, 482, 583, 583, 583, 605, 609, 609, 609, 672, 672, 672, 857, 857, 857, 883, 885, 885, 885, 908, 908, 942, 942, 942]}, "dispersion_cm-1": {"(ζ, 0, 0)": {"ζ = 0": [0, 0, 0, 41, 41, 41, 63, 63, 83, 109, 119, 119, 120, 120, 120, 175, 175, 175, 181, 181, 182, 194, 194, 195, 220, 223, 250, 250, 250, 284, 284, 289, 289, 289, 389, 389, 389, 395, 395, 404, 407, 407, 436, 440, 449, 449, 521, 521, 521, 521, 521, 634, 634, 645, 683, 683, 693, 825, 859, 859, 885, 885, 885, 907, 907, 928, 930, 930, 930], "ζ = 1/2*": [55, 55, 66, 72, 72, 72, 84, 90, 90, 109, 112, 112, 114, 119, 146, 149, 160, 160, 178, 188, 188, 197, 204, 204, 232, 239, 244, 244, 245, 286, 290, 301, 301, 313, 347, 347, 370, 382, 382, 396, 397, 421, 421, 433, 443, 459, 471, 552, 552, 552, 583, 621, 621, 629, 680, 680, 684, 836, 858, 858, 884, 884, 885, 894, 904, 925, 936, 936, 937], "ζ = 1": [65, 65, 65, 90, 90, 90, 105, 105, 105, 107, 107, 136, 136, 136, 136, 136, 136, 155, 188, 188, 188, 219, 219, 219, 221, 221, 258, 258, 258, 281, 281, 281, 343, 343, 343, 347, 347, 352, 355, 355, 355, 427, 427, 427, 443, 443, 482, 583, 583, 583, 605, 609, 609, 609, 672, 672, 672, 857, 857, 857, 883, 885, 885, 885, 908, 908, 942, 942, 942]}, "(ζ, ζ, 0)": {"ζ = 0": [0, 0, 0, 41, 41, 41, 63, 63, 83, 109, 119, 119, 120, 120, 120, 175, 175, 175, 181, 181, 182, 194, 194, 195, 220, 223, 250, 250, 250, 284, 284, 289, 289, 289, 389, 389, 389, 395, 395, 404, 407, 407, 436, 440, 449, 449, 521, 521, 521, 521, 521, 634, 634, 645, 683, 683, 693, 825, 859, 859, 885, 885, 885, 907, 907, 928, 930, 930, 930], "ζ = 1/4*": [35, 40, 47, 53, 65, 71, 77, 79, 86, 97, 111, 114, 116, 121, 140, 151, 163, 164, 180, 189, 192, 194, 198, 206, 230, 231, 240, 245, 261, 271, 284, 295, 302, 303, 357, 370, 374, 385, 388, 394, 412, 418, 429, 445, 453, 456, 487, 505, 537, 552, 565, 627, 627, 636, 672, 685, 699, 830, 854, 858, 884, 885, 885, 902, 910, 926, 928, 933, 936], "ζ = 1/2": [38, 48, 52, 71, 74, 78, 90, 97, 97, 104, 108, 119, 123, 129, 138, 143, 149, 154, 177, 190, 195, 199, 200, 204, 228, 236, 236, 252, 271, 278, 284, 307, 310, 315, 329, 343, 356, 375, 379, 388, 412, 423, 425, 448, 455, 461, 478, 502, 554, 574, 594, 615, 617, 626, 659, 687, 704, 840, 845, 858, 884, 885, 886, 898, 913, 923, 926, 935, 942]}, "(ζ, ζ, ζ)": {"ζ = 0": [0, 0, 0, 41, 41, 41, 63, 63, 83, 109, 119, 119, 120, 120, 120, 175, 175, 175, 181, 181, 182, 194, 194, 195, 220, 223, 250, 250, 250, 284, 284, 289, 289, 289, 389, 389, 389, 395, 395, 404, 407, 407, 436, 440, 449, 449, 521, 521, 521, 521, 521, 634, 634, 645, 683, 683, 693, 825, 859, 859, 885, 885, 885, 907, 907, 928, 930, 930, 930], "ζ = 1/2*": [39, 39, 71, 71, 71, 91, 91, 91, 119, 119, 119, 124, 124, 126, 126, 126, 126, 147, 186, 186, 186, 207, 207, 207, 225, 225, 245, 245, 245, 298, 298, 298, 307, 344, 344, 344, 354, 354, 354, 370, 426, 426, 447, 447, 447, 478, 478, 478, 574, 574, 574, 624, 624, 624, 657, 657, 730, 845, 845, 845, 882, 887, 887, 913, 913, 913, 932, 932, 932], "ζ = 1": [65, 65, 65, 90, 90, 90, 105, 105, 105, 107, 107, 136, 136, 136, 136, 136, 136, 155, 188, 188, 188, 219, 219, 219, 221, 221, 258, 258, 258, 281, 281, 281, 343, 343, 343, 347, 347, 352, 355, 355, 355, 427, 427, 427, 443, 443, 482, 583, 583, 583, 605, 609, 609, 609, 672, 672, 672, 857, 857, 857, 883, 885, 885, 885, 908, 908, 942, 942, 942]}}, "density_of_states": {"bin_width_cm-1": 50, "percent_of_modes": [2, 10, 11, 8, 8, 5, 6, 7, 6, 4, 2, 4, 5, 3, 1, 0, 2, 8, 8]}, "mean_frequency_cm-1": 403, "mean_frequency_by_element_cm-1": {"Sr": 123, "Al": 499, "O": 468, "S": 177}, "debye_temperature_of_the_mean_frequency_K": 774, "widest_gap_cm-1": 95, "branch_groups": [{"branches": 54, "range_cm-1": [0, 645], "kinetic_energy_percent": {"O": 48, "Al": 24, "Sr": 22}}, {"branches": 3, "range_cm-1": [657, 730], "kinetic_energy_percent": {"Al": 72, "O": 27}}, {"branches": 3, "range_cm-1": [825, 859], "kinetic_energy_percent": {"O": 75, "Al": 25}}, {"branches": 9, "range_cm-1": [882, 943], "kinetic_energy_percent": {"O": 78, "Al": 22}}], "zero_point_energy_meV_per_atom": 75.0, "vibrational_free_energy_meV_per_atom": {"50 K": 75, "100 K": 73, "200 K": 62, "298 K": 44, "600 K": -43, "1000 K": -214}, "vibrational_entropy_J_per_K_mol_atoms": {"50 K": 2.1, "100 K": 6.2, "200 K": 13.9, "298 K": 20.4, "600 K": 34.7, "1000 K": 46.6}, "isochoric_heat_capacity_J_per_K_mol_atoms": {"50 K": 3.8, "100 K": 8.3, "200 K": 14.3, "298 K": 17.9, "600 K": 22.5, "1000 K": 24.0}, "isochoric_specific_heat_at_298_K_J_per_g_K": 0.559, "mean_on_site_force_constant_N_per_m": {"Sr": 106, "Al": 489, "O": 284, "S": 65}, "rms_displacement_along_one_axis_at_298_K_Å": {"Sr": 0.108, "Al": 0.08, "O": 0.117, "S": 0.118}, "rms_displacement_along_one_axis_at_0_K_Å": {"Sr": 0.045, "Al": 0.044, "O": 0.063, "S": 0.059}}, "ground_state": {"method": "r²SCAN", "program": "dft", "energy_above_hull_meV_per_atom": 9, "magnetic_order": "none"}, "notes_on_the_results": {"notes": ["The optical frequencies at Γ are without the shift of the longitudinal modes, which takes none above the highest.", "The zone's boundary is listed only where a wave doubles the cell. The softest mode there has 56% of its kinetic energy on Sr, 23% on O and 12% on S. S moves furthest."]}, "run_times": {"this_property": ["r²SCAN single point, 9 runs (23 atoms, 32 k-points): 19 to 29 s each on 4 vCPUs (AMD EPYC), summing to 3.8 min.", "r²SCAN single point, 24 runs (46 atoms, 16 k-points): 14 to 24 s each on 16 vCPUs (AMD EPYC), summing to 7.4 min.", "r²SCAN DFPT permittivity and Born charges with their ground state (23 atoms, 3×3×3 k-mesh, further k-points of its own for the field's response): 18 s on 16 vCPUs (AMD EPYC).", "phonopy, phonon spectrum and thermal properties from given force constants (23 atoms): 3 s on 4 vCPUs (AMD EPYC).", "phonopy, phonon density of states from given force constants (23 atoms): 2 s on 4 vCPUs (AMD EPYC).", "phonopy, phonon dispersion from given force constants (23 atoms): 2 s on 4 vCPUs (AMD EPYC).", "Together these used 2.3 vCPU-hours."]}}